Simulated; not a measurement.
{"fragment": "RhCl(PF3)", "formula": "RhPClF3", "face": "Rh(211)", "about": "Part of a network of reactions for the thermal atomic layer deposition of Rh on itself. The slab was cut from the crystal at rev-vdW-DF2's lattice (a = 3.811 Å), and is 8.4 Å thick, with its lowest 50% of atoms held. It has (111) terraces three atoms wide, between (100) steps. In rev-vdW-DF2's tests of this slab with Cl, CO and an adatom, a finer k-mesh than the energies' moved an energy of adsorption by up to 0.02 eV (1.3%), a wider cell (where the site was the same) by 0.006 eV (0.4%), and more held layers by 0.03 eV (1.7%), where the percentages are of those energies' mean size. The clean slab has no moment in rev-vdW-DF2, but r²SCAN+rVV10 has a magnetic state that is 2 meV an atom lower, which isn't used.", "method": "Plane-wave PAW DFT. rev-vdW-DF2 made the structures and vibrations, from starts that learned potentials proposed, and r²SCAN+rVV10, optB88-vdW and RPBE are single points on those structures. optB88-vdW is close kin to rev-vdW-DF2, so their agreement shows little, and RPBE has no dispersion, so it binds large fragments too weakly. A star marks what is adsorbed. Each fragment is alone in its cell on a clean face, where a film that grows is crowded and rough. Energies are electronic, with no zero-point energy unless they say so. The slab is Rh72, with its lowest 36 atoms held, in a cell of 1.07 nm² by 25 Å, with a dipole correction. Its k-mesh is 2×2 shifted for structures and 3×3 for energies, which are extrapolated from a Gaussian smearing of 0.2 eV. Each energy had a search for lower electronic states. rev-vdW-DF2's also tested for a magnet, and the other methods have spin only where it found one. Free molecules and solids were relaxed in rev-vdW-DF2 too, in cells and meshes of their own, and each method has one cutoff for them and the slab. Atoms count as bonded within 1.22 times the sum of their covalent radii plus 0.1 Å, and hollows of different stacking aren't told apart. Wavenumbers are with the slab held still, so by the reduced mass the stretch of a bond to one of its atoms is too low, by up to about half where that atom is much the lighter.", "search": "The learned potential PET-MAD relaxed 112 starts, which were made by docking it at random sites. It then tried 96 changes to the lowest. Another learned potential relaxed 144 more starts. DFT relaxed 5 of the proposed structures.", "known_errors": ["Against 9 binding energies of H, O and small molecules on Ru, Rh and Ir, derived from measurements, the mean absolute error was 0.33 eV (29% of the mean size) in rev-vdW-DF2, 0.49 (43%) in r²SCAN+rVV10, 0.33 (29%) in optB88-vdW and 0.29 (25%) in RPBE. In rev-vdW-DF2, all of them were too strong. RPBE's error is mostly that of NH₃ and two alkanes, which it binds too weakly or not at all. In rev-vdW-DF2, 7 differences between them of over 0.2 eV (0.61 on average) were 25% off, and 100% had the right sign. So rev-vdW-DF2 missed our pass mark (0.2 eV and 25%, with differences under 50% off and 85% right in sign). Trends between faces are barely tested. No measured case had a halogen, a precursor or a large ligand, or was on Mo or a compound.", "In all 26 whole reactions that were checked against tabulated enthalpies (of metal halides, carbonyls and RuO₄), all four methods put the way from the gaseous precursor to the film too far uphill, by a mean 1.6 to 1.9 eV a molecule (47% to 57% of the mean size). Their spread doesn't show this error, and how it's shared among the steps is unknown.", "A random 75 early fragments were searched again, about three times as hard and from another seed. In rev-vdW-DF2 that found a state over 0.1 eV lower (3% of a mean formation energy) in 6 of them, by at most 0.8 eV. The larger ones among them had had about 50 to 65 starts on PET-MAD, where later ones have 112."], "first_starts_that_became_something_else_on_PET-MAD": {"Rh(PF3)* + Cl*": 18, "Rh(PF2)Cl* + F*": 10, "Rh(PF2)ClF*": 8, "Rh(PF2)F* + Cl*": 2}, "formation_energy_eV": {"reaction": "Rh(solid) + HCl(g) + 3 HF(g) + PH3(g) → RhCl(PF3)* + 3.5 H2(g)", "rev-vdW-DF2": -4.2, "r²SCAN+rVV10": -4.79, "optB88-vdW": -4.41, "RPBE": -2.85, "range": "1.94 eV, 48% of their mean size (0.59 eV without RPBE)", "signs": "agree"}, "in_rev-vdW-DF2": {"bonded": "Rh to 5 Rh; Cl to 1 Rh", "bonds_to_the_slab_Å": {"Rh1–Rh(s)": [2.61, 2.65, 2.69, 2.71, 2.72], "Cl2–Rh(s)": [2.33]}, "own_bonds_Å": {"Rh1–Cl2": 2.43, "Rh1–P4": 2.15, "F3–P4": 1.58, "P4–F5": 1.58, "P4–F6": 1.58}, "bader_charge_e": -0.31, "bader_charges_e": {"Rh1": 0.04, "Cl2": -0.39, "F3": -0.81, "P4": 2.44, "F5": -0.79, "F6": -0.8}, "work_function_eV": {"clean": 5.15, "with_it": 5.49}, "d_band_centre_of_the_bonded_atoms_when_clean_eV": -1.76, "largest_move_of_a_slab_atom_Å": 0.06, "wavenumbers_cm-1": "24 25 38 56 86 105 121 170 184 206 259 270 342 349 492 799 811 823", "poses_and_their_eV_above_it_on_the_structures_mesh": [["Rh to 5 Rh; Cl to 1 Rh", 0.0], ["Rh to 5 Rh; Cl to 2 Rh", 0.04]], "structure_Å": "Rh1 0.00 0.00 0.85; Cl2 0.65 -2.00 2.07; F3 -1.83 2.41 2.11; P4 -0.67 1.37 2.37; F5 -1.24 0.75 3.71; F6 0.37 2.37 3.02; Rh(s) -1.04 0.91 -1.37; Rh(s) 1.07 -0.82 -1.43; Rh(s) 1.39 1.73 -0.67; Rh(s) -0.37 -2.58 0.05; Rh(s) -2.46 -0.82 0.03"}, "doubts": ["Some of these results are doubtful; see the notes after them."], "notes_on_the_results": {"doubts": ["In DFT 1 of its 5 starts didn't stay whole, and the lowest of those became RhCl* + PF3*, so this minimum may be a high and short-lived one, whose energy is no guide to how strongly the face binds it."]}, "run_times": ["a search for a fragment's poses with the learned potential PET-MAD (78 atoms): 727 s on 16 vCPUs (AMD EPYC).", "relaxations with a learned potential, and not DFT (78 atoms): 33 s on one shared H100.", "rev-vdW-DF2 relaxation of a slab, 6 runs (72 to 78 atoms): 34 to 407 s each on 16 vCPUs (AMD EPYC, Intel Xeon).", "rev-vdW-DF2 single point on a slab, with a search for lower electronic states, 4 runs (72 to 78 atoms): 25 to 1,146 s each on 16 vCPUs (AMD EPYC, Intel Xeon).", "r²SCAN+rVV10 single point on a slab, with a search for lower electronic states, 2 runs (72 to 78 atoms): 122 to 255 s each on 16 vCPUs (AMD EPYC).", "optB88-vdW single point on a slab, with a search for lower electronic states, 2 runs (72 to 78 atoms): 38 to 52 s each on 16 vCPUs (AMD EPYC).", "RPBE single point on a slab, with a search for lower electronic states, 2 runs (72 to 78 atoms): 29 to 89 s each on 16 vCPUs (AMD EPYC, Intel Xeon).", "rev-vdW-DF2 force constants of an adsorbate by finite differences in the DFT code (78 atoms): 516 s on 16 vCPUs (AMD EPYC)."]}